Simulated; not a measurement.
{"formula": "Gd(OH)3", "space_group": "P6_3/m", "property": "magnetic ordering temperature, exchange couplings and magnons", "method": {"name": "r²SCAN fit to collinear orders' energies, with a classical Monte Carlo", "program": "The DFT code and UppASD 6.0.2", "known_error": "Our tests had too few crystals with such spins to give its error."}, "notes": ["These values belong to the calculated collinear order, which may well not be the real one, and another order would have others.", "The couplings are from the energies of collinear orders, with the relaxed crystal held. 11 runs were made, in cells of up to 28 atoms. The k-meshes have 40 to 112 points.", "The model leaves out anisotropy, which can hold a collinear order against a small gain.", "The Curie–Weiss temperature is much rougher than an ordering temperature, and can have the wrong sign where couplings compete.", "A coupling's neighbours are the number of such pairs that an atom of its first site has, on average.", "With the same couplings, quantum spins S would have mean-field and Curie–Weiss temperatures (S + 1)/S times as large as these classical ones.", "The model leaves out the spins' dipolar energy, which matters where they order at a few kelvin.", "The remaining notes are on the crystal's structure and ground state.", "The gap in r²SCAN is typically 20 to 30% too narrow, by our tests.", "r²SCAN can choose the wrong magnetic order, or give one to a crystal that really has none."], "caution": "Some of these results are doubtful; see the notes after them.", "structure": {"cell": {"a": 6.339, "c": 3.609}, "sites": [["Gd", "2c", "1/3", "2/3", 0.25], ["O", "6h", 0.3943, 0.311, 0.25], ["H", "6h", 0.276, 0.1399, 0.25]], "relaxed_in": "r²SCAN", "starting_structure": "a measured one from the Crystallography Open Database"}, "values": {"neel_temperature_K": null, "mean_field_temperature_K": null, "curie_weiss_temperature_K": -1.8, "model_keeps_the_order": false, "magnon_bandwidth_meV": null, "mean_spins_with_what_they_induce_μB": {"Gd": 7.0}, "chief_couplings": [{"pair": "Gd–Gd", "distance_Å": 3.61, "neighbours": 2, "spins": "opposed", "J_meV": -0.46}, {"pair": "Gd–Gd", "distance_Å": 4.08, "neighbours": 6, "spins": "half opposed", "J_meV": 0.08}, {"pair": "Gd–Gd", "distance_Å": 7.29, "neighbours": 12, "spins": "opposed", "J_meV": 0.0}]}, "ground_state": {"method": "r²SCAN", "program": "dft", "energy_above_hull_meV_per_atom": 0, "magnetic_order": "antiferromagnetic"}, "notes_on_the_results": {"notes": ["They are fitted to E = −Σ J e·e over pairs of unit vectors, so a positive J favours parallel spins. There are 4 couplings, out to 7.3 Å, which take in those of longer bonds. Of the couplings, 1 is too small to tell from none, and taken as none. The fit has no separate term for 2 bonds within that reach. The fit misses the energies by 0.00 meV per spin, where those energies span 1.2 meV per spin.", "All of one atom's couplings add up to: Gd +0.93 meV. In such a sum each counts as positive where it favours this order. In the model, parallel spins lie 0.70 meV per spin above this order, with the structure held.", "Cooled in UppASD, the model ends in a spiral or canted state, 0.01 meV per spin below this order. That gain is 3.1% of the cooled state's energy. In that state the Gd–Gd pairs at 4.08 Å that are opposed in this order have a mean cosine of +0.13, and the Gd–Gd pairs at 4.08 Å that are parallel in this order have a mean cosine of +0.13.", "In a classical Monte Carlo (UppASD) the cooled state orders at 0.87 K, against 3.7 K in mean field. Since that state isn't the collinear order that was calculated, neither of its temperatures is given as a value. In two directions or three the order has next to no stiffness against a slow twist, since its couplings are weak there, or cancel. The Monte Carlo's figure then rests on what little holds the order together, and on the shape of the sample that was simulated, so it isn't given as a value. Whether and where the real crystal orders would also depend on quantum fluctuations and on the anisotropy, which is left out."]}, "run_times": {"this_property": ["r²SCAN single point, 7 runs (28 atoms, spin-polarised): from 7 s (4×4×4 k-mesh) to 14 s (48 k-points) on 16 vCPUs (AMD EPYC), summing to 67 s.", "r²SCAN single point, 4 runs (spin-polarised): from 11 s (14 atoms, 112 k-points) to 26 s (28 atoms, 4×4×4 k-mesh) on 4 vCPUs (AMD EPYC), summing to 61 s.", "UppASD, classical Heisenberg Monte Carlo temperature scan with the model's ground state (4 spins and 40 couplings per cell, supercells of some thousands of spins): 37 s on 16 vCPUs (AMD EPYC).", "Together these used 32 vCPU-minutes."]}}